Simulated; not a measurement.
{"formula": "Hf2O(PO4)2", "space_group": "C2/m", "property": "relaxed structure and formation energy", "method": {"name": "r²SCAN", "program": "dft", "known_error": "On oxides and halides in our tests, it missed measured formation enthalpies by 0.07 eV per atom and volumes by 1% on average. Its competing phases and elements may have used any of our builds. Put on one zero, their energies agreed within 0.13 meV per atom in nine of ten, but about one magnetic run in fifty ended in another state."}, "notes": ["A learned potential took the relaxation's first steps, and DFT finished it. No distortion of lower symmetry was looked for, except any that an order of spins or orbitals brings, so the crystal may be unstable against one.", "The values with spin–orbit coupling rest on a further run, with no atom moved. All the others leave it out.", "The hull is built from a list of measured and predicted phases of these elements, in the same method. Most of those were relaxed by a learned potential and then loosely by DFT, which in a few left the potential's cell as it was.", "In our tests the cohesive energies of 22 transition metals missed by 0.4 eV per atom on average, and a compound carries its elements' errors in proportion.", "A label such as Hf1 counts that element's sites, in the structure's order.", "The formation energy is relative to hcp Hf, black P (measured enthalpies usually start from red P or else from white P, which lies higher) and O₂ molecules.", "The gap in r²SCAN is typically 20 to 30% too narrow, by our tests."], "values": {"formation_energy_eV_per_atom": -3.12, "energy_above_hull_meV_per_atom": 0, "cohesive_energy_eV_per_atom": 6.59, "band_gap_eV": 5.58, "gap_is_direct": false, "least_direct_gap_eV": 5.75, "density_g_per_cm3": 5.51, "volume_Å3_per_atom": 13.05, "magnetic_order": "none", "formation_energy_with_spin_orbit_eV_per_atom": -3.118, "band_gap_with_spin_orbit_eV": 5.55, "least_direct_gap_with_spin_orbit_eV": 5.72, "dimensions_of_bonding": 3, "is_polar": false, "nearest_neighbours_Å": {"P–O": 1.51, "Hf–O": 2.0}, "neighbours": {"Hf1": "6 O at 2.00 to 2.14 Å [HfO₆ octahedron, angles 73 to 118°]", "Hf2": "7 O at 2.04 to 2.31 Å [HfO₇ pentagonal bipyramid]", "P1 and P2": "4 O at 1.51 to 1.56 Å", "O1, O4, O6 and O7": "1 P at 1.51 to 1.54 Å and 1 Hf at 2.02 to 2.06 Å (P–O–Hf 141 to 151°)", "O2": "3 Hf (1 at 2.00, 1 at 2.08 and 1 at 2.12 Å)", "O3 and O5": "1 P at 1.56 Å and 2 Hf at 2.14 to 2.31 Å"}, "shortest_distances_of_other_pairs_Å": {"Hf–Hf": 3.22}, "lowest_mixture_of_other_formulas": [{"formula": "HfP2O7", "space_group": "P2_1/c", "share_of_atoms": 0.769, "formation_energy_eV_per_atom": -2.886, "structure_is_from": "the Materials Project"}, {"formula": "HfO2", "space_group": "P2_1/c", "share_of_atoms": 0.231, "formation_energy_eV_per_atom": -3.802, "structure_is_from": "the Materials Project"}], "energy_above_that_mixture_meV_per_atom": -23}, "structure": {"cell": {"a": 13.692, "b": 6.59, "c": 10.075, "beta": 131.69}, "sites": [["Hf", "4i", 0.0571, 0, 0.4028], ["Hf", "4i", 0.3158, 0, 0.8649], ["P", "4i", 0.1698, 0, 0.0427], ["P", "4i", 0.4075, 0, 0.6639], ["O", "4i", 0.0327, 0, 0.8566], ["O", "4i", 0.1142, 0, 0.6565], ["O", "4i", 0.2667, 0, 0.5963], ["O", "4i", 0.2732, 0, 0.025], ["O", "4i", 0.4847, 0, 0.8668], ["O", "8j", 0.0696, 0.3108, 0.3965], ["O", "8j", 0.1849, 0.1899, 0.1422]], "relaxed_in": "r²SCAN", "before_relaxation": {"source": "a calculated one from the Materials Project", "space_group": "C2/m", "cell": {"a": 13.617, "b": 6.566, "c": 10.01, "beta": 131.68}, "sites": [["Hf", "4i", 0.0574, 0, 0.4033], ["Hf", "4i", 0.316, 0, 0.8649], ["P", "4i", 0.1699, 0, 0.0434], ["P", "4i", 0.4079, 0, 0.6632], ["O", "4i", 0.0325, 0, 0.8565], ["O", "4i", 0.1146, 0, 0.6569], ["O", "4i", 0.2666, 0, 0.5952], ["O", "4i", 0.2735, 0, 0.0255], ["O", "4i", 0.4849, 0, 0.8668], ["O", "8j", 0.0691, 0.3104, 0.3971], ["O", "8j", 0.1848, 0.1903, 0.1429]]}}, "notes_on_the_results": {"notes": ["Through its 6 O, Hf1 shares edges with 2 Hf, and corners with 1 Hf (Hf–O–Hf 144°) and 4 P. Through its 7 O, Hf2 shares edges with 2 Hf and 1 P, and corners with 1 Hf and 4 P. Through its 4 O, P1 shares corners with 4 Hf. Through its 4 O, P2 shares an edge with 1 Hf, and corners with 4 Hf.", "Another structure of this formula, one from the Materials Project in space group Cmce, lies 6 meV per atom above the crystal.", "The relaxed crystal is itself among the listed phases, one from the Materials Project, and the Materials Project or the COD lists a sample in its space group.", "No moments survive from a start with parallel spins.", "The band gap is indirect, from a point near k = (0.76, 0, −0.14) to a point near k = (1, 0.44, −0.5). The least direct gap lies at a point near k = (1, 0.3, −0.5). Here k is in the reciprocal axes of the conventional cell."]}, "run_times": {"relaxation_and_ground_state": ["r²SCAN single point, 2 runs (26 atoms): 8 s (36 k-points, spin-polarised) and 12 s (108 k-points) on 16 vCPUs (AMD EPYC).", "r²SCAN single point (26 atoms, 18 k-points): 7 s on 4 vCPUs (AMD EPYC).", "r²SCAN relaxation (26 atoms, 36 k-points, 6 steps): 12 s on 16 vCPUs (AMD EPYC).", "r²SCAN single point with band energies, 3 runs (26 atoms, 36 k-points): from 9 s (bands at 25 k-points) to 14 s (bands at 66 k-points) on 16 vCPUs (AMD EPYC), summing to 33 s.", "r²SCAN+SOC single point with band energies (26 atoms, 18 k-points, bands at 12 k-points): 21 s on 16 vCPUs (AMD EPYC).", "Together these used 23 vCPU-minutes."]}}